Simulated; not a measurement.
{"formula": "Ag3AsS4", "space_group": "Pmn2_1", "property": "pair of antisites", "of": {"defect": "Ag and As on each other's sites", "charge": 0}, "method": {"name": "r²SCAN supercell, relaxed in a fixed cell", "program": "dft", "known_error": "It wasn't checked against measurement; in seven tests a larger cell changed it by up to 0.34 eV, and may change it by more where the two atoms aren't neighbours or leave their sites."}, "notes": ["Two nearby atoms of unlike elements, from among Ag and As, were exchanged in a supercell of 64 atoms that repeats every 12.4 Å, and all atoms were relaxed in the fixed cell.", "Only the neutral defect was calculated, though in a crystal with a gap a charged one may cost less.", "An element's sites are numbered in the order in which the structure lists them.", "The remaining notes are on the crystal's structure and ground state.", "r²SCAN puts Cu's and Ag's filled d levels too high, so such a compound's gap is typically 0.6 to 1.1 eV too narrow, and can close."], "values": {"energy_to_exchange_two_nearby_atoms_eV": 2.63}, "structure": {"cell": {"a": 7.817, "b": 6.987, "c": 6.615}, "sites": [["Ag", "2a", 0, 0.1495, 0], ["Ag", "4b", 0.2327, 0.3096, 0.46], ["As", "2a", 0, 0.8143, 0.4792], ["S", "2a", 0, 0.1029, 0.6101], ["S", "2a", 0, 0.8132, 0.1485], ["S", "4b", 0.2294, 0.6592, 0.5839]], "relaxed_in": "r²SCAN", "starting_structure": "a measured one from the Crystallography Open Database"}, "ground_state": {"method": "r²SCAN", "program": "dft", "energy_above_hull_meV_per_atom": 0, "magnetic_order": "none"}, "notes_on_the_results": {"notes": ["The cheapest pair is Ag2–As (4.11 Å), whose exchange takes 2.63 eV.", "The mean distance to the atoms that were nearest to each site goes from 2.55 to 2.50 Å with As on Ag2's site (4 S, which end at 2.15 to 2.87 Å) and from 2.20 to 2.54 Å with Ag on As's site (4 S, which end at 2.34 to 3.05 Å). The distances that shorten by 0.4 Å or more, to under 3.6 Å, are 1 As–S from 2.58 to 2.15 Å, 1 Ag–Ag from 3.97 to 3.00 Å, 2 Ag–Ag from 3.68 to 3.04 Å, 2 Ag–Ag from 3.84 to 3.13 Å, 3 Ag–Ag from 3.88 to 3.33 Å, 1 Ag–Ag from 3.97 to 3.35 Å and 2 more, which may include new bonds. Besides, 2 Ag and 2 S move by 0.6 to 1.0 Å.", "The crystal's gap in r²SCAN is 0.85 eV, and the swap leaves 2.0 empty states in it, about 0.5 eV above the valence band.", "A learned potential (PET-OMat) gave DFT its first guesses, and found no other low minimum by pushing the atoms around this pair, leaving aside any in which it goes back. Also relaxed: Ag1–As (3.94 Å) from a pushed guess, 0.14 eV higher; Ag2–As (3.97 Å) from a pushed guess, 0.19 eV higher; Ag2–As (3.90 Å), 0.20 eV higher; Ag1–As (3.94 Å) from its first guess, 0.23 eV higher; Ag1–As (3.92 Å), 0.26 eV higher; Ag1–As (4.17 Å), 0.27 eV higher; Ag2–As (3.97 Å) from its first guess, 0.27 eV higher."]}, "run_times": {"this_property": ["The learned potential PET-OMat, relaxations of a supercell with an antisite pair (64 atoms, 6 defect positions): 85 s on 16 vCPUs (AMD EPYC).", "r²SCAN relaxation in a fixed cell, 10 runs (64 atoms, 2×2×2 k-mesh): from 43 s (8 steps) to 4.2 min (22 steps) on 16 vCPUs (AMD EPYC), summing to 20 min.", "r²SCAN single point, 21 runs (64 atoms): from 45 s (2×2×2 k-mesh, spin-polarised) to 1.9 min (3×3×3 k-mesh) on 16 vCPUs (AMD EPYC), summing to 24 min.", "r²SCAN single point, 2 runs (16 atoms): 16 s (32 k-points) and 36 s (108 k-points) on 4 vCPUs (AMD EPYC).", "Together these used 12 vCPU-hours.", "Its runs, timed or not, include those on the perfect crystal."]}}